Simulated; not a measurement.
{"material": "amorphous Mg₀.₈Nb₀.₂O₁.₁₁N₀.₁₂ on GaN", "family": "amorphous insulators on GaN and silicon carbide", "design": {"channel": "GaN", "host": "Mg", "guest": "Nb", "share": 0.2, "nitrogen": 0.1}, "what": "one cell of amorphous Mg₀.₈Nb₀.₂O₁.₁₁N₀.₁₂", "formula": "Mg44Nb11N7O61", "method": "Quenched from the melt with the learned potential PET-MAD, which also gave the vibrations, and relaxed with its cell in r²SCAN (our DFT code). The gap with vibrations is from one snapshot, so its difference from the gap at rest is noisy. A gap is at Γ. It passes over one filled level for every 20 anions, and up to as many empty ones that are spread over fewer than ten atoms. The optical permittivity is from r²SCAN in VASP.", "check_against_measurements": {"summary": "Barriers for holes were compared with 18 photoemission values from three groups, mostly of simple oxides on GaN. A change of insulator within one group's values was 0.63 eV off, against 1.03 eV for predicting no change, but among the metal oxides alone it was hardly better than predicting no change. Barriers for electrons failed the same check (1.6 eV off, no better than no change), and oxynitrides, the interface's own dipole and the other properties are unchecked.", "properties": {"barrier for holes": {"bar": "missed, with an error in a change of 0.63 eV, where 0.5 was allowed and predicting no change gives 1.03", "least_change_taken_as_resolved": "0.65 eV"}}, "failed": {"barrier for electrons": "an error in a change of 1.63 eV, against a bar of 0.50 and 1.60 for predicting no change"}}, "known_limit": "Against 12 measured cases on GaN and SiC, ten of this method's conduction edges were within about 0.8 eV, as often high as low. MgO's was about 3 eV too low, and that of an oxide of Al and Ti 1.5 eV too high. So a change in the barrier for electrons between insulators was no better than predicting none.", "caveats": ["By our own rule, a cell is partly crystallised if its cations' strongest Bragg peak is over half a perfect crystal's. Glassy ones have 0.15 to 0.4 of it, and some lie between.", "The hybrid's gaps of these glasses can miss those of real films by about 2 eV either way. Silica's is 9.9 eV against a measured 8.9 (Afanas'ev and Stesmans, 2000), and MgO's barriers on GaN are 2.3 eV for holes and 0.1 for electrons, against a measured 1.2 and 2.8 (Supardan and colleagues, 2019)."], "quench_ps": 15.3, "partly_crystallised": false, "density_g_cm3": 3.601, "optical_permittivity_zz": 3.543, "gap_ev": {"r2scan": 3.796, "hse06": 4.748, "dielectric_dependent_pbe0": 5.773, "dielectric_dependent_pbe0_with_vibrations": 5.467}, "cations": {"Mg": {"anions_around": 4.795, "median_bond_angstrom": 2.05}, "Nb": {"anions_around": 5.455, "median_bond_angstrom": 1.984}}, "largest_force_left_ev_angstrom": 0.016, "structure_from_learned_potential": {"lattice_angstrom": [[11.354, 0.0, 0.0], [0.0, 11.354, 0.0], [0.0, 0.0, 11.354]], "sites_fractional": [["Nb", 0.5938, 0.6638, 0.7001], ["O", 0.0703, 0.0944, 0.5641], ["N", 0.545, 0.7283, 0.2989], ["O", 0.1507, 0.542, 0.1432], ["O", 0.7978, 0.6522, 0.2575], ["O", 0.8519, 0.8872, 0.8698], ["O", 0.0922, 0.8744, 0.1031], ["Mg", 0.0681, 0.9304, 0.6262], ["O", 0.4111, 0.8397, 0.481], ["Nb", 0.1431, 0.8788, 0.324], ["O", 0.7301, 0.1151, 0.7658], ["N", 0.7913, 0.9266, 0.1309], ["O", 0.1456, 0.4276, 0.6675], ["O", 0.3403, 0.721, 0.6885], ["Mg", 0.8332, 0.5022, 0.1896], ["O", 0.2256, 0.5744, 0.8629], ["Mg", 0.1132, 0.1868, 0.9388], ["Mg", 0.5024, 0.7588, 0.934], ["Nb", 0.4105, 0.278, 0.0593], ["Mg", 0.0556, 0.3442, 0.3821], ["O", 0.7505, 0.6561, 0.7384], ["Mg", 0.7681, 0.4749, 0.7105], ["Mg", 0.2973, 0.4209, 0.5708], ["Mg", 0.0841, 0.2491, 0.663], ["Mg", 0.7286, 0.1216, 0.352], ["Nb", 0.8667, 0.2501, 0.1524], ["Mg", 0.6466, 0.5187, 0.9596], ["Nb", 0.2108, 0.5572, 0.3049], ["O", 0.3044, 0.5685, 0.4713], ["Mg", 0.2695, 0.7291, 0.5235], ["Mg", 0.0355, 0.8817, 0.9098], ["Mg", 0.4061, 0.2267, 0.7572], ["Nb", 0.2305, 0.1002, 0.4878], ["O", 0.2213, 0.2021, 0.7958], ["Mg", 0.8731, 0.0844, 0.8646], ["Nb", 0.564, 0.8397, 0.4195], ["Mg", 0.5224, 0.0989, 0.4989], ["O", 0.7442, 0.8152, 0.4326], ["O", 0.907, 0.4004, 0.0718], ["O", 0.7494, 0.3424, 0.5962], ["Mg", 0.673, 0.2438, 0.871], ["O", 0.9736, 0.3463, 0.5336], ["Mg", 0.3713, 0.5628, 0.7737], ["N", 0.9801, 0.8687, 0.3461], ["Nb", 0.5812, 0.3503, 0.5461], ["O", 0.4407, 0.0355, 0.7813], ["Mg", 0.4721, 0.5635, 0.406], ["N", 0.2049, 0.7217, 0.316], ["O", 0.0251, 0.7147, 0.8597], ["O", 0.6175, 0.2385, 0.4206], ["Mg", 0.1741, 0.1732, 0.2058], ["Mg", 0.2639, 0.0295, 0.7881], ["O", 0.1349, 0.07, 0.336], ["Mg", 0.4413, 0.0408, 0.2535], ["Mg", 0.8926, 0.7542, 0.7583], ["O", 0.8872, 0.3637, 0.2942], ["O", 0.2222, 0.2653, 0.5094], ["O", 0.7055, 0.2162, 0.2046], ["O", 0.0334, 0.2133, 0.1147], ["Mg", 0.3486, 0.3053, 0.3471], ["O", 0.8216, 0.0881, 0.4964], ["O", 0.9132, 0.8545, 0.6185], ["Mg", 0.8282, 0.1939, 0.6388], ["Mg", 0.8227, 0.4081, 0.4524], ["O", 0.9468, 0.2207, 0.772], ["O", 0.3703, 0.1321, 0.384], ["O", 0.7381, 0.4034, 0.8649], ["Nb", 0.2591, 0.8799, 0.0698], ["Mg", 0.426, 0.8897, 0.654], ["Mg", 0.6674, 0.0782, 0.0943], ["Nb", 0.7372, 0.8548, 0.9922], ["O", 0.5806, 0.6845, 0.5326], ["O", 0.318, 0.036, 0.6055], ["O", 0.6584, 0.7011, 0.0138], ["O", 0.0133, 0.0451, 0.9562], ["Mg", 0.9624, 0.0022, 0.1217], ["O", 0.4553, 0.3228, 0.2105], ["O", 0.3708, 0.5536, 0.2509], ["Mg", 0.7719, 0.9362, 0.556], ["O", 0.439, 0.3946, 0.4633], ["Mg", 0.0915, 0.3862, 0.1014], ["O", 0.5921, 0.4924, 0.651], ["O", 0.7971, 0.1861, 0.001], ["Mg", 0.6172, 0.3606, 0.2613], ["O", 0.0873, 0.6708, 0.5969], ["O", 0.1795, 0.897, 0.4889], ["O", 0.5205, 0.2223, 0.628], ["Mg", 0.9087, 0.3518, 0.8876], ["O", 0.1491, 0.9011, 0.7718], ["Mg", 0.4604, 0.0485, 0.9509], ["O", 0.5833, 0.9991, 0.3475], ["O", 0.8978, 0.1138, 0.259], ["Mg", 0.6416, 0.6429, 0.178], ["N", 0.6119, 0.9517, 0.9555], ["O", 0.3578, 0.4193, 0.9939], ["Mg", 0.2863, 0.5746, 0.0317], ["O", 0.9405, 0.5015, 0.7436], ["O", 0.6545, 0.4726, 0.3991], ["N", 0.3563, 0.7421, 0.0439], ["O", 0.4933, 0.1119, 0.1087], ["O", 0.6646, 0.4784, 0.1311], ["O", 0.5221, 0.5997, 0.8486], ["O", 0.2954, 0.9944, 0.9595], ["O", 0.8696, 0.5771, 0.5129], ["Mg", 0.9673, 0.0545, 0.4101], ["Mg", 0.2313, 0.3864, 0.832], ["Mg", 0.0558, 0.5493, 0.8762], ["Mg", 0.9492, 0.7435, 0.4888], ["O", 0.3682, 0.3984, 0.7262], ["Mg", 0.8241, 0.8212, 0.2729], ["O", 0.1885, 0.3349, 0.2716], ["N", 0.308, 0.9248, 0.2207], ["Mg", 0.7242, 0.6344, 0.4225], ["O", 0.5542, 0.8131, 0.7636], ["O", 0.0856, 0.5097, 0.4151], ["Nb", 0.0235, 0.5115, 0.5926], ["Mg", 0.6086, 0.9931, 0.7623], ["Mg", 0.3814, 0.7372, 0.2295], ["O", 0.5968, 0.9585, 0.5839], ["O", 0.5019, 0.2345, 0.9158], ["Mg", 0.1821, 0.727, 0.7699], ["O", 0.084, 0.3779, 0.9263], ["O", 0.2631, 0.2071, 0.0632]]}, "structure_after_r2scan": {"lattice_angstrom": [[11.506, -0.049, -0.0], [-0.049, 11.168, 0.14], [-0.0, 0.14, 11.363]], "sites_fractional": [["Nb", 0.5949, 0.6669, 0.7022], ["O", 0.0706, 0.086, 0.5611], ["N", 0.5437, 0.7259, 0.3022], ["O", 0.1552, 0.5389, 0.1243], ["O", 0.7945, 0.6534, 0.2574], ["O", 0.8514, 0.8708, 0.8684], ["O", 0.0951, 0.8975, 0.1288], ["Mg", 0.072, 0.9155, 0.623], ["O", 0.4132, 0.8427, 0.482], ["Nb", 0.1276, 0.8807, 0.3119], ["O", 0.7312, 0.1166, 0.7624], ["N", 0.7965, 0.9253, 0.1246], ["O", 0.1409, 0.4259, 0.6569], ["O", 0.334, 0.7148, 0.6859], ["Mg", 0.8319, 0.5037, 0.1866], ["O", 0.2427, 0.5647, 0.8804], ["Mg", 0.0846, 0.1932, 0.9131], ["Mg", 0.5031, 0.7643, 0.9325], ["Nb", 0.4285, 0.2846, 0.0638], ["Mg", 0.0743, 0.3331, 0.3963], ["O", 0.7489, 0.6556, 0.7377], ["Mg", 0.757, 0.4734, 0.714], ["Mg", 0.2929, 0.4212, 0.5665], ["Mg", 0.0837, 0.2427, 0.6539], ["Mg", 0.7323, 0.1229, 0.3544], ["Nb", 0.866, 0.2514, 0.1532], ["Mg", 0.6177, 0.5, 0.9686], ["Nb", 0.2045, 0.5623, 0.2968], ["O", 0.2997, 0.5714, 0.4558], ["Mg", 0.2707, 0.7318, 0.5201], ["Mg", 0.0288, 0.8763, 0.8992], ["Mg", 0.4044, 0.2284, 0.7579], ["Nb", 0.2304, 0.0852, 0.4859], ["O", 0.21, 0.202, 0.7872], ["Mg", 0.8678, 0.0833, 0.8619], ["Nb", 0.564, 0.84, 0.42], ["Mg", 0.5279, 0.102, 0.498], ["O", 0.7441, 0.8172, 0.433], ["O", 0.914, 0.4036, 0.0731], ["O", 0.7446, 0.346, 0.5979], ["Mg", 0.6758, 0.2409, 0.8722], ["O", 0.9686, 0.3393, 0.532], ["Mg", 0.3759, 0.5588, 0.7773], ["N", 0.9748, 0.8665, 0.3562], ["Nb", 0.5785, 0.3556, 0.5455], ["O", 0.4355, 0.0333, 0.7816], ["Mg", 0.4657, 0.5583, 0.3888], ["N", 0.201, 0.7275, 0.2961], ["O", 0.0315, 0.7016, 0.8748], ["O", 0.6232, 0.2402, 0.4234], ["Mg", 0.1805, 0.1652, 0.1919], ["Mg", 0.258, 0.0289, 0.7922], ["O", 0.1356, 0.0677, 0.3306], ["Mg", 0.4483, 0.0544, 0.2565], ["Mg", 0.8998, 0.7317, 0.7629], ["O", 0.8698, 0.3605, 0.2919], ["O", 0.2142, 0.2614, 0.4993], ["O", 0.7057, 0.2121, 0.2016], ["O", 0.0331, 0.2008, 0.1067], ["Mg", 0.342, 0.3004, 0.3515], ["O", 0.8238, 0.0885, 0.4992], ["O", 0.9125, 0.8488, 0.6255], ["Mg", 0.8313, 0.1994, 0.6369], ["Mg", 0.8221, 0.4037, 0.4512], ["O", 0.9505, 0.2251, 0.7764], ["O", 0.3731, 0.1268, 0.395], ["O", 0.7333, 0.4048, 0.8713], ["Nb", 0.2615, 0.8918, 0.0729], ["Mg", 0.4209, 0.8877, 0.657], ["Mg", 0.6712, 0.0744, 0.095], ["Nb", 0.7357, 0.8526, 0.9907], ["O", 0.584, 0.6908, 0.5368], ["O", 0.3054, 0.0255, 0.6134], ["O", 0.6501, 0.7021, 0.0184], ["O", 0.0096, 0.0375, 0.9431], ["Mg", 0.9611, 0.0166, 0.1107], ["O", 0.4577, 0.3091, 0.2248], ["O", 0.3649, 0.5583, 0.2357], ["Mg", 0.7719, 0.9345, 0.5632], ["O", 0.4335, 0.3941, 0.4637], ["Mg", 0.107, 0.3685, 0.1023], ["O", 0.5849, 0.4914, 0.6553], ["O", 0.8005, 0.1804, 0.0028], ["Mg", 0.6207, 0.3536, 0.2674], ["O", 0.0781, 0.6707, 0.597], ["O", 0.1829, 0.894, 0.4801], ["O", 0.515, 0.223, 0.6257], ["Mg", 0.9104, 0.3735, 0.8825], ["O", 0.1498, 0.8914, 0.7735], ["Mg", 0.4631, 0.0525, 0.9492], ["O", 0.5874, 0.0018, 0.345], ["O", 0.8973, 0.1138, 0.2615], ["Mg", 0.6404, 0.6398, 0.1808], ["N", 0.6147, 0.9555, 0.9528], ["O", 0.4455, 0.4451, 0.0145], ["Mg", 0.323, 0.5694, 0.048], ["O", 0.9291, 0.5005, 0.7353], ["O", 0.6438, 0.4753, 0.4025], ["N", 0.3567, 0.7549, 0.0408], ["O", 0.4993, 0.118, 0.1053], ["O", 0.6669, 0.4733, 0.1382], ["O", 0.5216, 0.6036, 0.8478], ["O", 0.2924, 0.0166, 0.9666], ["O", 0.8667, 0.574, 0.5052], ["Mg", 0.9662, 0.0551, 0.413], ["Mg", 0.2127, 0.389, 0.8153], ["Mg", 0.0902, 0.5617, 0.957], ["Mg", 0.9342, 0.7438, 0.4916], ["O", 0.3589, 0.3977, 0.7248], ["Mg", 0.8232, 0.8241, 0.2721], ["O", 0.1859, 0.3279, 0.2667], ["N", 0.3209, 0.9374, 0.2153], ["Mg", 0.7199, 0.6341, 0.4215], ["O", 0.5507, 0.8164, 0.7624], ["O", 0.0849, 0.5079, 0.405], ["Nb", 0.0134, 0.5111, 0.5939], ["Mg", 0.6042, 0.9974, 0.7591], ["Mg", 0.3834, 0.748, 0.2282], ["O", 0.5982, 0.9607, 0.5827], ["O", 0.5039, 0.2337, 0.9105], ["Mg", 0.1841, 0.7144, 0.7775], ["O", 0.0825, 0.3813, 0.9266], ["O", 0.2705, 0.2532, 0.0599]]}, "run_times": ["r²SCAN and HSE06 on the channel's crystal in our DFT code (4 atoms): 11 s on 16 vCPUs (Intel Xeon).", "melt, quench and vibrations of the glass with PET-MAD, 6 runs (123 atoms): 2,647 to 3,826 s each on 4 vCPUs (AMD EPYC).", "r²SCAN relaxation of the glass in our DFT code, 6 runs (123 atoms): 185 to 620 s each on 16 vCPUs (AMD EPYC).", "levels of the glass in our DFT code, once with HSE06 and twice with dielectric-dependent PBE0, 6 runs (123 atoms): 442 to 707 s each on 16 vCPUs (AMD EPYC, Intel Xeon).", "melt and quench of the insulator on the channel with PET-MAD, 10 runs (311 atoms): 907 to 1,998 s each on 16 vCPUs (AMD EPYC, Intel Xeon).", "r²SCAN relaxation of the stack in our DFT code, 10 runs (401 atoms): 403 to 1,127 s each on 16 vCPUs (AMD EPYC, Intel Xeon)."]}